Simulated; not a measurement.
{"formula": "Rb4K3AgF8", "space_group": "R-3m", "property": "effective masses", "method": {"name": "r²SCAN without spin–orbit coupling or phonons, as the bare bands' conductivity masses, averaged over each edge's carriers at 300 K", "program": "The DFT code and BoltzTraP2 26.3.1", "known_error": "We have no test on bands as narrow as its holes', whose masses depend strongly on the functional, and whose real carriers often hop as small polarons, while in our tests the electrons' masses of 12 semiconductors were 8% off HSE06's."}, "notes": ["A carrier's mass is the harmonic mean over directions.", "The distance to the next band is the least at one k-point, among the states within 0.1 eV of the edge.", "Spin–orbit coupling splits a degenerate valence top, and can make the holes' density-of-states mass lighter.", "The calculated cell is nearly 4 copies of a smaller one. That folds the bands, so the next band can be the same one, brought from another wavevector.", "The remaining notes are on the crystal's structure and ground state.", "r²SCAN puts Cu's and Ag's filled d levels too high, so such a compound's gap is typically 1 to 2 eV too narrow, and can close."], "values": {"electron_mass_mₑ": 0.66, "electron_masses_by_direction_mₑ": {"in the ab plane": 0.67, "along c": 0.64}, "electron_density_of_states_mass_mₑ": 0.64, "effective_density_of_conduction_states_at_300_K_per_cm3": 1.3e+19, "distance_to_the_next_conduction_band_eV": 2.36, "hole_mass_mₑ": 19, "hole_density_of_states_mass_mₑ": 29, "effective_density_of_valence_states_at_300_K_per_cm3": 4e+21, "distance_to_the_next_valence_band_eV": 0.0}, "structure": {"cell": {"a": 7.654, "c": 18.755}, "sites": [["Rb", "3a", 0, 0, 0], ["Rb", "9e", 0.5, 0, 0], ["K", "9d", 0.5, 0, 0.5], ["Ag", "3b", 0, 0, 0.5], ["F", "6c", 0, 0, 0.2447], ["F", "18h", 0.1629, 0.8371, 0.5763]], "relaxed_in": "r²SCAN", "starting_structure": "a calculated one from the Alexandria database"}, "ground_state": {"method": "r²SCAN", "program": "dft", "energy_above_hull_meV_per_atom": 27, "magnetic_order": "none"}, "notes_on_the_results": {"notes": ["Two bands meet at the valence top, to within 5 meV.", "The remaining notes are on the crystal's structure and ground state.", "The crystal's relaxation began in space group C2/m with 16 atoms in the primitive cell, and ended within 0.03 Å of the higher symmetry of space group R-3m."]}, "run_times": {"this_property": ["r²SCAN single point with band energies, 5 runs (16 atoms, 3×3×3 k-mesh): from 4 s (bands at 57 k-points) to 31 s (bands at 304 k-points) on 16 vCPUs, summing to 70 s.", "BoltzTraP2, band interpolation and Boltzmann transport (16 atoms, 3 bands, 469 irreducible k-points): 6 s on 4 vCPUs (AMD EPYC).", "Together these used 19 vCPU-minutes."]}}